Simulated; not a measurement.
{"formula": "InTeS2", "space_group": "R-3m", "property": "optical response and colour of a metal", "method": {"name": "r²SCAN+rVV10", "program": "dft", "known_error": "In our tests on 21 metals, its reflectance near 633 nm missed the measured one by 4 percentage points in the median, but by 19 to 28 in copper, TiN and AuAl₂, and in an earlier test by 38 in VN."}, "notes": ["The spectrum is that of independent particles, without local fields or spin–orbit coupling. The free electrons' damping isn't calculated, but taken as 0.1 eV. The transitions between bands are smeared by 0.1 eV, and their lifetimes, which would smooth peaks and dips, are left out.", "A reflectance is a flat surface's at normal incidence, and the colour is that of its mirror reflection in daylight. They and ε are means over polarisations. The film is free-standing and has that mean ε, and the sunlight is AM1.5G. The sphere is far smaller than the wavelength, and a value for a range is a mean over photon energy. The dip is the lowest clear local minimum from 390 to 750 nm, and its place is only rough.", "The lowest plasmon is taken as the first energy at which ε₁ rises through zero with an ε₂ under 2, or under 5 if that zero is sharp. The strongest peak of energy loss can lie far higher. Over 8 eV ε₁ often grazes zero, so the plasmon can be many eV wide, and another zero could have counted. Its energy hasn't been tested against measurement."], "values": {"unscreened_plasma_energy_of_free_electrons_eV": 3.6, "least_unscreened_plasma_energy_over_polarisations_eV": 1.83, "polarisation_of_plasmon_and_onset": "across c", "lowest_plasmon_eV": 17.01, "interband_onset_eV": 0.73, "reflectance_percent": {"450 nm": 24, "550 nm": 28, "633 nm": 45, "650 nm": 48}, "permittivity_at_633_nm": {"ε1": 6.3, "ε2": 3.1}, "dip_in_reflectance": {"wavelength_nm": 480, "reflectance_percent": 23}, "interband_ε2": {"0.5 eV": 0.81, "0.75 eV": 1.7, "1 eV": 6.4, "1.25 eV": 7.2, "1.5 eV": 6.4, "2 eV": 3.0, "3 eV": 10, "5 eV": 6.6}, "colour_CIELAB": {"L*": 62, "a*": 13, "b*": 11, "C*": 17}, "sunlight_absorbed_by_an_opaque_piece_percent": 57, "daylight_through_a_10_nm_film_percent": 54, "width_of_hyperbolic_range_eV": 0.38, "absorption_of_a_small_sphere_in_water_um2_per_um3": {"400 to 700 nm": 20, "700 to 1350 nm": 11}, "mean_interband_ε2_from_800_to_2500_nm": 4.8}, "structure": {"cell": {"a": 3.785, "c": 24.329}, "sites": [["In", "3a", 0, 0, 0], ["Te", "3b", 0, 0, 0.5], ["S", "6c", 0, 0, 0.3922]], "relaxed_in": "r²SCAN+rVV10", "starting_structure": "a calculated one from the Alexandria database"}, "ground_state": {"method": "r²SCAN+rVV10", "program": "dft", "energy_above_hull_meV_per_atom": 86, "magnetic_order": "none"}, "notes_on_the_results": {"notes": ["The free electrons' plasma energy is 3.60 eV (4.2 across c and 1.8 along c). The plasmon is given for light polarised across c, where the crystal conducts best. That polarisation's ε₁ first rises through zero at 2.20 eV, but with an ε₂ of 2.3 that is too damped to count as a plasmon. With such a loss a zero counts only if its width is under a fifth of its energy, and this one's width is 0.84 eV. The lowest zero that is sharp, or has little loss, is the plasmon at 17.01 eV.", "Up to 8 eV, the mean ε₂ of the transitions between bands has 5 peaks, of which the lowest in energy and the most prominent are 7.3 at 1.2 eV, 10 at 3.0 eV, 10 at 3.7 eV and 8.1 at 6.6 eV. For light polarised across c, the ε₂ of the transitions between bands first reaches 1 at 0.73 eV. A clear window, in which it stays under 1 just above the plasmon, is looked for only where the plasmon lies under 5 eV.", "At 633 nm, by axis, ε is −2.1 + 2.7i across c and 23 + 3.8i along c. Depending on the polarisation, it reflects 46% across c and 43% along c, a contrast of 3 points.", "Between 0.5 and 5 eV, a small sphere of it in water absorbs with its most prominent peak at 1.92 eV, where its cross-section for each volume is 42 μm² per μm³ and ε is −2.6 + 2.9i for the polarisation that absorbs most. The sphere's plasmon needs ε₁ near −3.5 and a small ε₂.", "From 0.49 eV to 0.87 eV the crystal is hyperbolic: ε₁ is negative for one polarisation and positive for another, and in both larger in size than ε₂. The loss matters least at 0.73 eV, where ε is −19 + 5.5i across c and 11 + 3.1i along c. Its lower end is set by the positive ε₁, and just beyond it ε is 4.1 + 4.7i along c. Its upper end is set by the negative ε₁, and just beyond it ε is −7.6 + 8.2i across c."]}, "run_times": {"this_property": ["r²SCAN+rVV10 single point with independent-particle optics (4 atoms, 722 k-points, 29 empty bands): 26 min on 4 vCPUs (AMD EPYC)."]}}